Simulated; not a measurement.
{"formula": "CsNbB2O6", "space_group": "Pmn2_1", "property": "each d shell's own U and V, and the gap and moments with them", "method": {"name": "linear response for U and V in r²SCAN, starting from the crystal as relaxed in r²SCAN", "program": "dft", "settings": {"element": "Nb"}, "run_in": "r²SCAN+U+V", "as_run": ["The DFT code calculated U and V by linear response in r²SCAN, without spin and with no atom moved, and repeated that until they were self-consistent."], "by_quantity": ["band gap: r²SCAN with its own U and V"], "in_general": "U, the repulsion within a d shell, and V, that with the ligands' p shells, come from their occupations' response to shifted levels, self-consistently in r²SCAN, on the ground state's structure and magnetic order. A U belongs to its functional and orbitals, here the 2+ ions'. Gaps missed measured ones by 0.4 eV on average in chlorides, bromides and chalcogenides, and 1 in oxides. MnF₂'s is over 3 eV too narrow. The DFT code calculates the states, their responses and each U and V. Our own scripts take means, gaps and orbitals' shares from its outputs, and the middle of any V that it gives only as a range.", "caveats": ["U and V are calculated, but the orbitals on which they act were chosen here partly for giving gaps nearer to some measured ones, perhaps including this crystal's."]}, "notes": ["The DFT code calculated U and V by linear response in r²SCAN, without spin and with no atom moved, and repeated that until they were self-consistent."], "structure": {"cell": {"a": 7.579, "b": 3.996, "c": 9.766}, "sites": [["Cs", "2a", 0, 0.0305, 0], ["Nb", "2a", 0, 0.3859, 0.3897], ["B", "4b", 0.1632, 0.5111, 0.678], ["O", "2a", 0, 0.5346, 0.7439], ["O", "2a", 0, 0.937, 0.3889], ["O", "4b", 0.1765, 0.4408, 0.5429], ["O", "4b", 0.191, 0.4346, 0.2551]], "relaxed_in": "r²SCAN", "starting_structure": "a measured one from the Crystallography Open Database"}, "values": {"mean_U_by_linear_response_in_r²SCAN_in_eV": 4.49, "mean_V_to_the_ligands_by_linear_response_in_r²SCAN_in_eV": 1.41, "band_gap_by_r²SCAN+U+V_in_eV": 4.72, "band_gap_by_r²SCAN+U_with_its_own_U_and_no_V_in_eV": 4.21, "largest_moment_of_an_atom_by_r²SCAN+U+V_in_μB": 0}, "notes_on_the_results": {"notes": ["U: Nb 4.49 eV. V: Nb–O 1.50 eV at 1.79 Å and 1.23 eV at 2.02 Å, with 1.50 eV at lengths between. The Nb–O bonds of 2.20 Å take the V of those of 1.79 Å, here and in the mean, since they join the same two atoms of the cell.", "Raising the d levels of one Nb atom drives electrons out of its shell at 0.342 per eV with the potential held, and at 0.151 once the other electrons have responded. U is roughly the difference of those two rates' reciprocals.", "Occupations of the natural d orbitals, out of 1: Nb, 2.64 electrons, 0.33, 0.29, 0.24 × 2, 0.21 of each spin.", "Band gap: U and V give 4.72 eV, the same U alone gives 4.21 eV, and plain r²SCAN gives 3.81 eV.", "Within 0.3 eV of the k-mesh's band edges, the valence band is 97% O p, and the conduction band 72% Nb d, 10% O p and 18% other orbitals. Here d is counted on the 2+ ions' orbitals, and the other orbitals are all the rest, such as s bands and the other cations' empty shells."]}, "run_times": {"this_calculation": ["r²SCAN+U+V self-consistent Hubbard parameters by DFPT with ground states and bands (20 atoms, 6 k-points, 6-point q-mesh): 5.3 min on 16 vCPUs (AMD EPYC)."]}}